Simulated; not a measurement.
{"material": "amorphous Al₆₉Si₂₆B₅ oxide", "family": "silicate glasses and oxynitrides", "design": {"base": "Al", "second": "B", "second_percent": 5, "third": "Si", "third_percent": 26, "fourth": null, "fourth_percent": 0, "nitrogen": 0}, "nominal_atomic_percent": {"Al": 26.24, "B": 1.9, "O": 61.98, "Si": 9.89}, "method": "One cell of this glass, which learned potentials quenched from the melt and DFT then relaxed. One cell's values scatter about the glass's. Springs kept the hot anions from pairing. So fast a quench leaves more disorder than a real glass has, and the composition may really crystallise or unmix. VASP then calculated the cells in r²SCAN+rVV10 at one k-point, without spin. A cell counts as relaxed if no force is over 0.15 eV/Å. A learned potential proposes how the ions follow a strain or a field, and directions in which it slides are pinned. That can leave one cell's modulus a fifth too high. The moduli are Voigt's averages, an upper bound. Neighbours are counted within 1.32 times the cation's usual distance to its three nearest anions, and their means are over the cations. The mean bond length averages each kind of bond's median. The formation energy is from the elements' crystals and molecules, whose runs had their own cutoff and k-meshes, with no correction. The electrons' responses are plain r²SCAN's. The spectrum is of independent electrons on a finer mesh, with the empty bands raised by HSE06's shift. Tauc's line is fitted where α is 30,000 to 200,000 per cm, and no gap is given where it ends well below the cells' lowest transitions. The index is at 633 nm, from ε∞ in a finite field, with that spectrum's dispersion.", "check_against_measurements": {"summary": "Against measurements on dense films and bulk glasses of oxides and oxynitrides, this method's mean error, and its root-mean-square error in a change, were: density 1% low and 5% (45 cases); Young's modulus 18% low and 21% (29 cases); index 1% high and 3% (34 cases); dielectric constant κ 3% low and 37% (76 cases); Tauc gap 13% low and 23% (31 cases, and 1 with no value). Over amorphous materials of all sorts, they were 1% high and 2% for 50 bond lengths, and 1% high and 13% for 53 coordination numbers. No formation energy or thermal conductivity was compared.", "properties": {"density": {"bar": "met", "least_change_taken_as_resolved": "12%"}, "Young's modulus": {"bar": "missed, with an error in a change of 21% (23% among films), against a bar of 11% and 64% for predicting no change", "least_change_taken_as_resolved": "26%"}, "refractive index": {"bar": "missed, with an error in a change of 4.1% among films, against a bar of 3.5% and 19% for predicting no change", "least_change_taken_as_resolved": "7%"}, "dielectric constant κ": {"bar": "missed, with an error in a change of 37% (45% among films), against a bar of 15% and 90% for predicting no change", "least_change_taken_as_resolved": "45%"}, "Tauc gap": {"bar": "missed, with an error in a change of 23%, against a bar of 9% and 39% for predicting no change", "least_change_taken_as_resolved": "26%"}, "mean bond length": {"bar": "missed, with an error in a change of 2.7% among films, against a bar of 2% and 22% for predicting no change", "least_change_taken_as_resolved": "4%"}, "mean coordination number": {"bar": "missed, with an error in a change of 13% (15% among films), against a bar of 10% and 69% for predicting no change", "least_change_taken_as_resolved": "17%"}}}, "atoms_in_the_cell": {"Al": 26, "B": 2, "O": 62, "Si": 10}, "density_g_per_cm3": 2.695, "youngs_modulus_gpa": 108.78, "mean_coordination": 4.237, "mean_bond_length_angstrom": 1.736, "formation_energy_ev_per_atom": -3.07, "bulk_modulus_gpa": 77.871, "shear_modulus_gpa": 42.922, "failures": [], "structure_from_the_learned_potential": {"cubic_cell_side_angstrom": 10.729, "positions_angstrom": {"Al": [[1.895, 7.841, 2.769], [1.043, 9.949, 0.415], [5.339, 6.067, 6.207], [9.781, 8.218, 8.918], [6.251, 9.559, 5.212], [8.4, 4.075, 3.529], [1.01, 10.118, 7.592], [9.563, 2.87, 8.271], [6.543, 3.814, 1.372], [6.677, 1.827, 4.124], [3.05, 1.76, 3.606], [1.242, 7.3, 5.755], [1.682, 5.128, 0.383], [3.726, 5.463, 8.848], [0.948, 4.005, 4.249], [9.034, 8.322, 6.538], [10.002, 6.233, 4.342], [9.617, 1.709, 5.341], [4.053, 8.337, 4.381], [10.02, 4.18, 1.405], [2.826, 0.208, 9.448], [7.562, 0.426, 6.956], [3.529, 0.284, 6.293], [3.952, 5.355, 1.652], [3.999, 2.773, 10.291], [4.114, 3.601, 6.981]], "B": [[5.191, 1.129, 8.262], [1.255, 6.673, 8.702]], "O": [[8.41, 5.609, 4.299], [2.379, 0.669, 4.897], [0.679, 3.474, 0.604], [8.827, 7.069, 7.877], [5.472, 2.855, 0.512], [4.43, 1.109, 9.415], [10.07, 9.319, 7.586], [4.723, 2.307, 4.151], [2.156, 3.182, 3.378], [10.248, 4.161, 3.147], [0.945, 1.112, 7.16], [1.086, 10.144, 9.395], [3.642, 8.693, 2.601], [4.563, 1.635, 7.062], [3.923, 5.556, 7.121], [1.344, 9.31, 5.941], [0.304, 7.226, 9.468], [4.467, 9.801, 5.401], [0.723, 8.359, 1.054], [4.177, 3.733, 8.769], [6.436, 0.654, 8.234], [2.576, 3.176, 6.313], [1.28, 9.497, 3.282], [6.808, 1.153, 2.581], [7.608, 9.347, 6.4], [2.208, 1.868, 10.023], [2.525, 7.454, 4.481], [2.467, 6.34, 1.622], [0.215, 2.857, 5.414], [5.744, 5.497, 1.154], [8.847, 7.416, 1.338], [2.922, 10.31, 7.777], [7.349, 5.851, 9.782], [8.759, 9.003, 9.992], [6.522, 7.932, 0.346], [0.398, 3.569, 7.873], [0.153, 7.003, 2.976], [10.028, 2.043, 9.731], [2.037, 5.712, 9.4], [7.944, 9.863, 1.5], [5.362, 10.16, 1.206], [3.382, 0.689, 2.336], [3.247, 4.234, 0.464], [2.893, 9.935, 0.31], [5.366, 7.465, 5.167], [8.901, 1.596, 7.012], [8.297, 3.962, 1.599], [10.687, 5.714, 0.772], [1.536, 7.043, 7.45], [0.49, 0.765, 0.962], [6.707, 0.639, 5.414], [0.766, 5.561, 5.075], [4.703, 6.534, 9.776], [10.346, 0.265, 4.741], [8.331, 2.531, 4.441], [8.545, 4.272, 8.189], [4.21, 5.007, 3.326], [6.682, 5.967, 7.229], [5.299, 4.265, 5.634], [6.344, 9.39, 3.508], [10.124, 7.623, 5.414], [6.498, 3.742, 3.273]], "Si": [[10.413, 7.185, 1.441], [1.142, 2.665, 6.808], [5.05, 3.916, 4.072], [7.875, 5.712, 8.226], [6.081, 6.477, 10.565], [6.601, 10.35, 2.231], [1.062, 10.287, 4.636], [0.641, 1.965, 10.624], [3.833, 10.062, 1.655], [7.988, 8.575, 0.572]]}}, "structure_relaxed_by_dft": {"cubic_cell_side_angstrom": 10.714, "positions_angstrom": {"Al": [[1.893, 7.826, 2.761], [1.05, 9.928, 0.415], [5.33, 6.072, 6.2], [9.764, 8.226, 8.91], [6.235, 9.507, 5.211], [8.379, 4.069, 3.521], [1.006, 10.105, 7.576], [9.543, 2.859, 8.263], [6.53, 3.791, 1.374], [6.664, 1.817, 4.134], [3.052, 1.763, 3.6], [1.251, 7.288, 5.746], [1.676, 5.108, 0.383], [3.716, 5.466, 8.832], [0.946, 3.998, 4.242], [9.025, 8.301, 6.528], [9.987, 6.226, 4.333], [9.599, 1.709, 5.328], [4.055, 8.335, 4.361], [10.001, 4.162, 1.4], [2.829, 0.201, 9.429], [7.562, 0.404, 6.948], [3.523, 0.29, 6.279], [3.942, 5.345, 1.656], [3.984, 2.77, 10.277], [4.115, 3.597, 6.973]], "B": [[5.189, 1.132, 8.25], [1.246, 6.666, 8.697]], "O": [[8.396, 5.605, 4.288], [2.371, 0.677, 4.884], [0.681, 3.459, 0.608], [8.822, 7.06, 7.872], [5.446, 2.837, 0.525], [4.421, 1.113, 9.401], [10.055, 9.312, 7.568], [4.716, 2.308, 4.161], [2.162, 3.188, 3.371], [10.231, 4.146, 3.142], [0.956, 1.114, 7.154], [1.082, 10.119, 9.38], [3.642, 8.684, 2.589], [4.555, 1.644, 7.048], [3.913, 5.562, 7.106], [1.343, 9.298, 5.93], [0.293, 7.224, 9.465], [4.451, 9.796, 5.383], [0.732, 8.346, 1.057], [4.167, 3.736, 8.759], [6.432, 0.649, 8.218], [2.573, 3.189, 6.304], [1.283, 9.482, 3.269], [6.788, 1.162, 2.581], [7.595, 9.315, 6.397], [2.205, 1.857, 10.008], [2.531, 7.45, 4.473], [2.461, 6.332, 1.623], [0.211, 2.859, 5.409], [5.733, 5.479, 1.156], [8.84, 7.395, 1.311], [2.922, 10.293, 7.762], [7.343, 5.841, 9.777], [8.727, 9.006, 9.971], [6.507, 7.921, 0.364], [0.395, 3.566, 7.878], [0.152, 6.989, 2.967], [10.003, 2.032, 9.725], [2.03, 5.7, 9.392], [7.953, 9.846, 1.522], [5.371, 10.15, 1.182], [3.404, 0.692, 2.337], [3.238, 4.226, 0.47], [2.896, 9.925, 0.305], [5.378, 7.488, 5.174], [8.893, 1.589, 7.0], [8.28, 3.947, 1.593], [10.674, 5.692, 0.771], [1.531, 7.038, 7.443], [0.499, 0.754, 0.972], [6.703, 0.617, 5.409], [0.772, 5.554, 5.058], [4.696, 6.53, 9.761], [10.328, 0.267, 4.723], [8.312, 2.531, 4.438], [8.525, 4.26, 8.159], [4.206, 5.015, 3.332], [6.661, 5.97, 7.232], [5.305, 4.269, 5.635], [6.314, 9.373, 3.496], [10.119, 7.615, 5.404], [6.485, 3.739, 3.268]], "Si": [[10.406, 7.17, 1.427], [1.141, 2.67, 6.801], [5.044, 3.919, 4.075], [7.864, 5.709, 8.217], [6.072, 6.467, 10.56], [6.599, 10.341, 2.227], [1.062, 10.275, 4.624], [0.639, 1.952, 10.613], [3.845, 10.052, 1.644], [7.974, 8.568, 0.577]]}}, "run_times": ["melt and quench on the learned potential PET-MAD-S 1.6 (with VASP's single points, to correct its pressure), 6 runs (97 to 100 atoms): 6,374 to 7,388 s each on 4 vCPUs (AMD EPYC).", "r²SCAN+rVV10 relaxation in VASP, 6 runs (97 to 100 atoms): 262 to 506 s each on 16 vCPUs (AMD EPYC).", "r²SCAN response to a field in VASP, 4 runs (97 to 100 atoms): 882 to 935 s each on 16 vCPUs (AMD EPYC).", "r²SCAN+rVV10 force constants in VASP, 4 runs (97 to 100 atoms): 453 to 710 s each on 16 vCPUs (AMD EPYC).", "r²SCAN+rVV10 elastic constants in VASP, 5 runs (97 to 100 atoms): 569 to 1,388 s each on 16 vCPUs (AMD EPYC).", "HSE06 levels in VASP, 4 runs (97 to 100 atoms): 66 to 125 s each on 16 vCPUs (AMD EPYC, Intel Xeon).", "r²SCAN optical spectrum in VASP, 4 runs (97 to 100 atoms): 337 to 687 s each on 16 vCPUs (AMD EPYC).", "r²SCAN+rVV10 elastic constants in VASP, with no result: 743 s on 16 vCPUs (AMD EPYC)."]}